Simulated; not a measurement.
{"formula": "Ru2In2Ga", "space_group": "P4/mbm", "property": "optical response and colour of a metal", "method": {"name": "r²SCAN", "program": "dft", "known_error": "In our tests on 21 metals, its reflectance near 633 nm missed the measured one by 4 percentage points in the median, but by 19 to 28 in copper, TiN and AuAl₂, and in an earlier test by 38 in VN."}, "notes": ["The spectrum is that of independent particles, without local fields or spin–orbit coupling. The free electrons' damping isn't calculated, but taken as 0.1 eV. The transitions between bands are smeared by 0.1 eV, and their lifetimes, which would smooth peaks and dips, are left out.", "A reflectance is a flat surface's at normal incidence, and the colour is that of its mirror reflection in daylight. They and ε are means over polarisations. The film is free-standing and has that mean ε, and the sunlight is AM1.5G. The sphere is far smaller than the wavelength, and a value for a range is a mean over photon energy. The dip is the lowest clear local minimum from 390 to 750 nm, and its place is only rough.", "The lowest plasmon is taken as the first energy at which ε₁ rises through zero with an ε₂ under 2, or under 5 if that zero is sharp. The strongest peak of energy loss can lie far higher. Over 8 eV ε₁ often grazes zero, so the plasmon can be many eV wide, and another zero could have counted. Its energy hasn't been tested against measurement."], "structure": {"cell": {"a": 6.498, "c": 4.109}, "sites": [["Ru", "4g", 0.1458, 0.6458, 0], ["In", "4h", 0.3392, 0.8392, 0.5], ["Ga", "2a", 0, 0, 0]], "relaxed_in": "r²SCAN", "starting_structure": "a calculated one from the Alexandria database"}, "values": {"unscreened_plasma_energy_of_free_electrons_eV": 3.9, "least_unscreened_plasma_energy_over_polarisations_eV": 2.19, "polarisation_of_plasmon_and_onset": "along c", "lowest_plasmon_eV": 13.51, "interband_onset_eV": null, "reflectance_percent": {"450 nm": 35, "550 nm": 44, "633 nm": 42, "650 nm": 42}, "permittivity_at_633_nm": {"ε1": 6.7, "ε2": 14}, "dip_in_reflectance": {"wavelength_nm": 440, "reflectance_percent": 35}, "interband_ε2": {"0.5 eV": 18, "0.75 eV": 17, "1 eV": 22, "1.25 eV": 16, "1.5 eV": 10, "2 eV": 14, "3 eV": 9.3, "5 eV": 13}, "colour_CIELAB": {"L*": 71, "a*": -3, "b*": 8, "C*": 8}, "sunlight_absorbed_by_an_opaque_piece_percent": 50, "daylight_through_a_10_nm_film_percent": 32, "width_of_hyperbolic_range_eV": 0.33, "absorption_of_a_small_sphere_in_water_um2_per_um3": {"400 to 700 nm": 15, "700 to 1350 nm": 7.3}, "mean_interband_ε2_from_800_to_2500_nm": 17}, "ground_state": {"method": "r²SCAN", "program": "dft", "energy_above_hull_meV_per_atom": 74, "magnetic_order": "none"}, "notes_on_the_results": {"notes": ["The free electrons' plasma energy is 3.90 eV (2.2 across c and 6.0 along c). The plasmon is given for light polarised along c, where the crystal conducts best. That polarisation's ε₁ first rises through zero at 1.77 eV, but with an ε₂ of 5.3 that is too damped to count as a plasmon. The lowest zero that is sharp, or has little loss, is the plasmon at 13.51 eV.", "Up to 8 eV, the mean ε₂ of the transitions between bands has local peaks of 22 at 1.0 eV, 14 at 2.1 eV and 14 at 6.0 eV. For light polarised along c, the ε₂ of the transitions between bands is already over 1 at 0.3 eV, the lowest energy that is looked at, so no onset is given. A clear window, in which it stays under 1 just above the plasmon, is looked for only where the plasmon lies under 5 eV.", "At 633 nm, by axis, ε is 8.5 + 17i across c and 3.0 + 8.3i along c. Depending on the polarisation, it reflects 46% across c and 34% along c, a contrast of 12 points.", "Between 0.5 and 5 eV, a small sphere of it in water absorbs with its most prominent peak at 1.66 eV, where its cross-section for each volume is 16 μm² per μm³ and ε is −3.3 + 4.6i for the polarisation that absorbs most. By 5 eV that cross-section has risen further, to 32. The sphere's plasmon needs ε₁ near −3.5 and a small ε₂.", "From 0.52 eV to 0.85 eV the crystal is hyperbolic: ε₁ is negative for one polarisation and positive for another, and in both larger in size than ε₂. The loss matters least at 0.68 eV, where ε is 25 + 16i across c and −86 + 28i along c. Its lower end is set by the positive ε₁, and just beyond it ε is 14 + 14i across c. Its upper end is set by the positive ε₁, and just beyond it ε is 25 + 25i across c."]}, "run_times": {"this_property": ["r²SCAN single point with independent-particle optics (10 atoms, 350 k-points, 175-point k-mesh for the optics, 146 bands, k·p interpolation between the k-points): 62 s on 4 vCPUs (Intel Xeon)."]}}